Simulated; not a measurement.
{"formula": "LiSc2PaSe6", "space_group": "R3", "property": "orbital make-up of the electronic states", "method": {"name": "r²SCAN+rVV10, with Löwdin's projections of the states", "program": "our DFT code", "known_error": "In our tests on 61 crystals, our DFT code and VASP agreed within 0.05 eV on a centre and 1 point on a share nine times in ten, but another choice of orbitals often changes a share by 10 to 60% of itself, and typically moves a centre by 0.1 eV, or by 0.3 for an early metal's d and 0.7 for a metal's p."}, "notes": ["Our DFT code projects the states on free atoms' orbitals, made orthogonal by Löwdin's method, and our own script averages over energy, so counts and shares are approximate.", "A shell's centre is the mean energy of the middle 80% of its filled states, over all its element's atoms, and its marks are the means around their 10% and 90% points. Its count includes its share of the bonds, so a formally empty shell has one too.", "In reality the 5f states of Pa are much changed by spin–orbit coupling and by correlation, which are left out, so their figures are only a rough guide.", "The shares of the highest filled and the lowest empty state are means over any states that are degenerate with them. Those within 0.3 eV can differ, since a flatter band nearby can outweigh that state.", "The rest of the states lies in shells that aren't named, such as most elements' outer s, or in no orbital, as between the atoms. Most metals' empty p shells aren't projected on, so their neighbours' counts and shares take in part of that weight.", "The d shells of Sc and Pa are wide enough to take in part of the neighbours' states, so their weight in the filled states can be too high.", "These states are calculated without spin–orbit coupling, which would split Se 4p.", "The remaining notes are on the crystal's structure and ground state.", "Few compounds of Pa have been made, so a missing competing phase is likelier than usual.", "The gap in r²SCAN+rVV10 is typically 20 to 30% too narrow, by our tests.", "With spin–orbit coupling a gap in r²SCAN+rVV10 is usually too narrow, so it needn't be nearer the real one than the gap without."], "values": {"filled_shells": {"Sc 3d": {"electrons_per_atom": 1.6, "centre_eV": null, "lower_mark_eV": null, "upper_mark_eV": -0.5}, "Pa 6d": {"electrons_per_atom": 2.7, "centre_eV": null, "lower_mark_eV": null, "upper_mark_eV": -0.9}, "Pa 5f": {"electrons_per_atom": 1.7, "centre_eV": -0.8, "lower_mark_eV": -2.9, "upper_mark_eV": -0.1}, "Se 4p": {"electrons_per_atom": 4.6, "centre_eV": -1.61, "lower_mark_eV": -3.2, "upper_mark_eV": -0.3}}, "shares_within_0.3_eV_of_the_valence_band_top_percent": {"Se 4p": 80, "Pa 5f": 11, "Sc 3d": 5, "Pa 6d": 2, "the rest": 2}, "shares_within_0.3_eV_of_the_conduction_band_bottom_percent": {"Pa 5f": 78, "Sc 3d": 15, "Se 4p": 3, "Pa 6d": 2, "the rest": 2}, "shares_of_the_highest_filled_state_percent": {"Se 4p": 81, "Pa 5f": 11, "Sc 3d": 4, "Pa 6d": 2, "the rest": 2}, "shares_of_the_lowest_empty_state_percent": {"Pa 5f": 74, "Sc 3d": 21, "Se 4p": 2, "Pa 6d": 2, "the rest": 2}}, "structure": {"cell": {"a": 6.834, "c": 18.638}, "sites": [["Li", "3a", 0, 0, 0], ["Sc", "3a", 0, 0, 0.1948], ["Sc", "3a", 0, 0, 0.7], ["Pa", "3a", 0, 0, 0.5094], ["Se", "9b", 0.0263, 0.3525, 0.7695], ["Se", "9b", 0.032, 0.6851, 0.2717]], "relaxed_in": "r²SCAN+rVV10", "starting_structure": "a calculated one from the Alexandria database"}, "ground_state": {"method": "r²SCAN+rVV10", "program": "our DFT code", "energy_above_hull_meV_per_atom": 67, "magnetic_order": "none"}, "notes_on_the_results": {"notes": ["Part of Sc 3d lies far down, among the s bands, which pull its lower mark down to −7.4 eV, and can pull its centre too, which comes out at −1.91 eV, so neither is given as a value.", "Part of Pa 6d lies far down, among the s bands, which pull its lower mark down to −11.8 eV, and can pull its centre too, which comes out at −3.72 eV, so neither is given as a value.", "Energies are from the valence-band top, and states are counted down to −12 eV, or −17 for Sc 3d, Pa 6d and Se 4p. A shell may have gaps between its marks, so its centre is a mean and needn't be a level. Weight in a distant band can pull a mark far out, and the centre too."]}, "run_times": {"this_property": ["Our DFT code, r²SCAN+rVV10 single point with density of states (10 atoms, 5×5×5 k-mesh, 10×10×10 k-mesh for the density of states): 64 s on 16 vCPUs (Intel Xeon)."]}}